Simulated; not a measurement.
{"formula": "Hf7ZrO16", "space_group": "P-1", "property": "point defect", "of": {"defect": "N on O's site", "site": ["O", "2i", 0.3895, 0.8528, 0.9837]}, "method": {"name": "r²SCAN supercell at one k-point, searched from several starting structures in PBEsol, relaxed in VASP, given its energies by single points in our DFT code, corrected for its size, and set against HSE06's band edges", "program": "VASP 6.6.1 for the supercells' structures, with our DFT code for their energies, our DFT code for the band edges and the permittivity, and pydefect 0.10.1 for the correction", "known_error": "Twenty-four acceptors' levels were 0.26 eV from measured ones on average, and mostly too deep; formation energies were 0.5 eV off for Schottky and Frenkel pairs, nearly all in halides, and a like calculation of neutral oxygen vacancies was 0.8 eV off. All those tests but the oxygen vacancies' had VASP's energies for the supercells, and not our DFT code's. The cells weren't relaxed again in our DFT code, which would usually change the energies only slightly. A capture's relaxation and emission peak are more sensitive to that."}, "notes": ["Charges from +3 to −1 were calculated, in a supercell of 96 atoms whose images lie 10.2 Å apart. There, at one mean-value k-point, away from Γ, VASP relaxed 20 defect structures with PBEsol, and then, with r²SCAN, the best at each charge that the defect held. A relaxation stops, often at its first step in the second functional, once it is predicted to gain under 4 meV more in the first or 8 meV in the second, and that gain is counted. One that runs out of steps may have up to 50 meV left. The size correction (after Kumagai and Oba) uses a static permittivity of 15 to 20 by axis. Of three sites it is on the one that is lowest at a charge of −1, by 0.05 and 0.51 eV in PBEsol. Its other charges were started only there, and on another site its levels may differ. Of the 16 sites that O has, only three were calculated.", "The remaining notes are on the crystal's structure and ground state.", "The gap in r²SCAN is typically 20 to 30% too narrow, by our tests."], "structure": {"cell": {"a": 8.501, "b": 8.502, "c": 9.49, "alpha": 110.88, "beta": 108.04, "gamma": 104.81}, "sites": [["Hf", "2i", 0.1248, 0.1172, 0.284], ["Hf", "2i", 0.1249, 0.6171, 0.784], ["Hf", "2i", 0.1667, 0.4087, 0.0337], ["Hf", "2i", 0.166, 0.9085, 0.5341], ["Hf", "2i", 0.3331, 0.091, 0.9659], ["Hf", "2i", 0.3327, 0.59, 0.4655], ["Hf", "2i", 0.375, 0.3833, 0.7161], ["Zr", "2i", 0.3758, 0.8832, 0.2169], ["O", "2i", 0.0886, 0.1317, 0.887], ["O", "2i", 0.0887, 0.6315, 0.387], ["O", "2i", 0.1094, 0.6458, 0.0139], ["O", "2i", 0.1103, 0.1475, 0.5154], ["O", "2i", 0.1317, 0.345, 0.2349], ["O", "2i", 0.1318, 0.8452, 0.7348], ["O", "2i", 0.2442, 0.9525, 0.3635], ["O", "2i", 0.2447, 0.4518, 0.8629], ["O", "2i", 0.2551, 0.0494, 0.1371], ["O", "2i", 0.2552, 0.5479, 0.637], ["O", "2i", 0.3667, 0.1546, 0.7648], ["O", "2i", 0.3678, 0.6529, 0.2649], ["O", "2i", 0.3896, 0.3528, 0.4847], ["O", "2i", 0.3895, 0.8528, 0.9837], ["O", "2i", 0.4098, 0.8668, 0.612], ["O", "2i", 0.4113, 0.368, 0.1122]], "relaxed_in": "r²SCAN", "starting_structure": "an ordered model of a disordered alloy, made by putting other elements into a structure from the Materials Project or the Crystallography Open Database and relaxing it with the learned potential PET-OMat"}, "values": {"host_band_gap_eV": 5.58, "stable_charges": [3, 2, 1, 0, -1], "further_charges_may_be_stable": true, "transition_levels": [{"charges": "+3/+2", "above_valence_band_eV": null, "below_conduction_band_eV": null}, {"charges": "+2/+1", "above_valence_band_eV": 1.25, "below_conduction_band_eV": 4.34}, {"charges": "+1/0", "above_valence_band_eV": 1.32, "below_conduction_band_eV": 4.26}, {"charges": "0/-1", "above_valence_band_eV": 1.45, "below_conduction_band_eV": 4.14}], "formation_energy_with_fermi_level_at_valence_band_top_eV": {"+3": null, "+2": -0.03, "+1": null, "0": 2.54, "-1": 3.99}, "formation_energy_with_fermi_level_in_mid_gap_eV": 1.19, "growth_for_these_energies": {"favours_the_defect": "most", "chemical_potentials_from_elements_at_0_K_eV": {"N": -1.03, "O": -4.12}, "in_equilibrium_with": ["N₂ gas at 1000 K and 1 bar", "solid HfO₂ from the Materials Project", "solid Hf₃O₃N₂ from our own calculations"]}, "unpaired_electrons": {"+3": null, "+2": 1, "+1": null, "0": 1, "-1": 0}, "capture_of_a_carrier": {"charge_before": 0, "captures": "electron", "zero_phonon_line_eV": 4.14, "relaxation_energy_eV": null, "mean_phonon_energy_meV": null, "huang_rhys_factor": null, "classical_barrier_to_nonradiative_capture_eV": null, "emission_peak_if_radiative_eV": null, "emission_width_at_300_K_eV": null}}, "ground_state": {"method": "r²SCAN", "program": "our DFT code", "energy_above_hull_meV_per_atom": 0, "magnetic_order": "none"}, "notes_on_the_results": {"notes": ["Aligned by the mean electrostatic potential, HSE06's valence-band top lies 0.69 eV below r²SCAN's, and its conduction-band bottom 0.43 eV above r²SCAN's, whose gap is 4.46 eV with the supercell's settings. These values leave out spin–orbit coupling, which hardly changes the ground state's gap. Unless it is said below, a deep level stays put while those edges move, so its depth changes by that edge's shift.", "The formation energies and levels are from single points in our DFT code with r²SCAN, at the same k-point, on the structures that VASP relaxed: the perfect cell's and the defect's at charges of +3, +2, +1, 0 and −1. The elements' energies are our DFT code's too, as the chemical potentials are. The structures, the spins, the orbitals that decide which states count and the relaxation that follows a capture are VASP's. So are r²SCAN's own gap and band edges above, and the energy by which the perfect crystal traps a carrier, which therefore compares only roughly with the energies here.", "At a charge of −1, it has 3 Hf at 2.11 to 2.18 Å, 1 Zr at 2.12 Å and 2 O at 2.59 to 2.62 Å, where O had 3 Hf at 2.14 to 2.25 Å, 1 Zr at 2.18 Å and 2 O at 2.56 Å. At a charge of 0, with one unpaired electron and 62% of the atoms' spin on one N, it has 3 Hf at 2.16 to 2.45 Å, 1 Zr at 2.19 Å and 2 O at 2.61 Å, where O had 3 Hf at 2.14 to 2.25 Å, 1 Zr at 2.18 Å and 2 O at 2.56 Å. At a charge of +1, it has 2 O at 1.56 to 2.66 Å, 1 Zr at 2.15 Å and 2 Hf at 2.27 Å, where O had 3 Hf at 2.14 to 2.25 Å, 1 Zr at 2.18 Å and 2 O at 2.56 Å (of which 1 Hf is now 2.37 Å away), and lies 0.3 Å off the site, and one O atom has moved 0.7 Å towards the defect's site. At a charge of +2, with one unpaired electron and 79% of the atoms' spin on one N and one O, it has 2 O at 1.39 to 2.60 Å, 1 Zr at 2.16 Å and 1 Hf at 2.20 Å, where O had 3 Hf at 2.14 to 2.25 Å, 1 Zr at 2.18 Å and 2 O at 2.56 Å (of which 2 Hf are now 2.49 to 2.68 Å away), and lies 0.6 Å off the site. At a charge of +3, it has 2 O at 1.44 to 1.53 Å and 1 Zr at 2.36 Å, where O had 3 Hf at 2.14 to 2.25 Å, 1 Zr at 2.18 Å and 2 O at 2.56 Å (of which 3 Hf are now 2.47 to 3.53 Å away and 1 O is now 3.38 Å away), and lies 1.5 Å off the site, and one Zr atom has moved 1.2 Å away from the defect's site.", "At a charge of 0 the defect can capture an electron from the conduction-band bottom, which frees 4.14 eV. The energy that the atoms then give to phonons is too sensitive to the small forces that were left on the initial structure, so it isn't given, and nor is what follows from it. Any error in HSE06's gap passes into these energies. The electron is taken from its band's edge, though by this method it first traps itself in this crystal, by 0.35 eV, which would lower the zero-phonon line by as much.", "N₂ and O₂ are taken as no richer than at 1000 K and 1 bar, and all else is at 0 K. With the Fermi level near enough to the valence-band top, or less than 1.60 eV below the conduction-band bottom, its energy is below zero, so it would form until it had pushed the Fermi level back.", "The charges +2, +1 and 0 came out stable by no more than this method's error, so they may not all be stable. No charge more positive than +3 was calculated, though it may reach one, so a level may be missing, and the formation energy too high. Only the nearest neighbours are listed, so longer bonds may be left out. HSE06 often makes so wide a gap too narrow, by a few tenths of an eV or, in the widest, by over 2 eV, so levels may lie further from one edge or both than is given, and one just inside the true gap may be missed. The edges' error also passes into the formation energies of charged states, and of those with a shallow or localised carrier.", "With two or more holes, this defect may have a lower structure than the search found, since the atoms around it can then bond or move in more ways than were tried. So the values that this is likeliest to change aren't given, and the others are for the structures that were found."]}, "run_times": {"this_property": ["Our DFT code, r²SCAN single point, 7 runs: from 41 s (96 atoms, 1 k-point) to 2.2 min (96 atoms, 1 k-point, spin-polarised) on 4 vCPUs (Intel Xeon), summing to 9.2 min.", "Our DFT code, HSE06 single point with band energies (48 atoms, 12 k-points, bands at 3 k-points): 4.9 min on 32 vCPUs (AMD EPYC).", "Our DFT code, r²SCAN single point with band energies (48 atoms, 36 k-points, bands at 4 k-points): 65 s on 4 vCPUs (Intel Xeon 6975P-C).", "Our DFT code, r²SCAN DFPT Γ-point phonons, permittivity and Born charges with their ground state (48 atoms, 3×3×3 k-mesh, further k-points of its own for the field's response): 13 s on one H100 GPU.", "pydefect, finite-size charge corrections, 23 runs: 2 s each on 4 vCPUs, summing to 46 s.", "Its runs, timed or not, include those on the perfect crystal, and any on an element, but not those behind its hull of competing phases."]}}